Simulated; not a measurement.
{"formula": "Tl4NpF10", "space_group": "C2/m", "property": "magnetic ground state among collinear orders", "method": {"name": "r²SCAN", "program": "dft", "known_error": "On compounds of Ce, Yb and the actinides in our tests, it told rightly whether a magnet has a net moment or is an antiferromagnet in 29 of 41, and gave moments to 30 of 43 that have no magnetic order."}, "notes": ["The moments are spins alone, and a site's is that within a sphere whose radius is about 0.4 of its atom's shortest bond.", "A label such as Tl2 counts that element's sites, in the structure's order.", "The values with spin–orbit coupling rest on a further run, with no atom moved and the spins started along c. All the others leave it out. A small change in an actinide's spin doesn't show that the coupling matters little.", "A partly filled 5f shell has several states in r²SCAN, and a calculation can end in one that is up to 0.1 eV per atom above the lowest, with another gap and another ranking of the magnetic orders. An order of the 5f electrons can distort a crystal far more here than it really does: in our tests it strained a cubic one by 3.5%.", "The moments on neptunium are the spins alone, without the orbital moment, which opposes the spin and is usually as large or larger. The real moments on neptunium, and their order, may be quite different, or they may vanish.", "The fillings of the 5f orbitals in these states weren't compared, so some of the difference between them may not be a coupling of the spins.", "r²SCAN can give a metal moments that are too large, or that the real one lacks, and can choose the wrong order."], "caution": "Some of these results are doubtful; see the notes after them.", "structure": {"cell": {"a": 12.828, "b": 6.032, "c": 9.067, "beta": 131.14}, "sites": [["Tl", "4i", 0.1992, 0, 0.6012], ["Tl", "4i", 0.3986, 0, 0.2104], ["Np", "2a", 0, 0, 0], ["F", "4h", 0, 0.2855, 0.5], ["F", "8j", 0.071, 0.2217, 0.2432], ["F", "8j", 0.1807, 0.2115, 0.0801]], "relaxed_in": "r²SCAN", "starting_structure": "a calculated one from the Alexandria database"}, "values": {"magnetic_order": "antiferromagnetic", "kind_of_order_is_decided_in_this_method": true, "net_moment_μB_per_formula_unit": 0.0, "site_moments_μB": {"Tl2": [0.14, -0.14], "Np": [2.36, -2.36], "F3": [0.06, -0.06], "F2": [0.04, -0.04]}, "with_spin_orbit": {"sizes_of_spin_moments_μB": {"Np": 2.21}}, "without_it_on_the_same_k_points": {"sizes_of_spin_moments_μB": {"Np": 2.36}}, "list_of_orders": [{"order": "parallel spins", "energy_meV_per_magnetic_atom": 0}, {"order": "the ground state's order (spins opposed in none of the Np–Np pairs at 6.03 Å and half at 7.29 Å)", "energy_meV_per_magnetic_atom": 60}, {"order": "spins opposed in none of the Np–Np pairs at 6.03 Å and all at 7.29 Å", "energy_meV_per_magnetic_atom": 94}, {"order": "spins opposed in all of the Np–Np pairs at 6.03 Å and half at 7.29 Å", "energy_meV_per_magnetic_atom": 104}]}, "ground_state": {"method": "r²SCAN", "program": "dft", "energy_above_hull_meV_per_atom": 105}, "notes_on_the_results": {"notes": ["By their coarse meshes of k-points, the list's energies can be several meV off.", "The crystal's relaxation began in space group I4/m with 15 atoms in the primitive cell, and didn't keep that symmetry.", "Spins are parallel out to 7.09 Å, and opposed in all of the Np–Np pairs at 7.48 Å and in all at 9.07 Å. The spins form alternating (001) layers, 6.8 Å apart.", "This is the lowest state found from 12 collinear starts. The list's distances and energies, per Np, are from rougher runs with fewer k-points, on one structure from earlier in the search, far from the final one. With the two compared states relaxed and with the full k-points, this state lies 160 meV per Np below parallel spins.", "This order ends lower than in the list, after a relaxation that strains the crystal by up to 4.8% and shifts atoms by up to 0.21 Å.", "The ground state's Fermi level lies about 0.7 eV below a gap of about 0.7 eV, with 4 holes between them for every 30 atoms. r²SCAN puts the filled 5f levels of neptunium too high and the empty ones too low, which can close a gap. Such salts are usually insulators, so the real crystal may well have a gap.", "Spin–orbit coupling takes the ground state's density of states at the Fermi level from 0.10 to 0.17 per eV per atom."]}}